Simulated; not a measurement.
{"formula": "Mo2N", "space_group": "I4_1/amd", "property": "optical response and colour of a metal", "method": {"name": "r²SCAN", "program": "dft", "known_error": "In our tests on 21 metals, its reflectance near 633 nm missed the measured one by 4 percentage points in the median, but by 19 to 28 in copper, TiN and AuAl₂, and in an earlier test by 38 in VN."}, "notes": ["The spectrum is that of independent particles, without local fields or spin–orbit coupling. The free electrons' damping isn't calculated, but taken as 0.1 eV. The transitions between bands are smeared by 0.1 eV, and their lifetimes, which would smooth peaks and dips, are left out.", "A reflectance is a flat surface's at normal incidence, and the colour is that of its mirror reflection in daylight. They and ε are means over polarisations. The film is free-standing and has that mean ε, and the sunlight is AM1.5G. The sphere is far smaller than the wavelength, and a value for a range is a mean over photon energy. The dip is the lowest clear local minimum from 390 to 750 nm, and its place is only rough.", "The lowest plasmon is taken as the first energy at which ε₁ rises through zero with an ε₂ under 2, or under 5 if that zero is sharp. The strongest peak of energy loss can lie far higher. Over 8 eV ε₁ often grazes zero, so the plasmon can be many eV wide, and another zero could have counted. Its energy hasn't been tested against measurement.", "The remaining notes are on the crystal's structure and ground state.", "A real form can lie above another if it is made at high pressure or temperature. DFT can also misrank two forms, as r²SCAN puts rutile above anatase, and hcp Co above bcc."], "caution": "The crystal's structure or ground state is in some doubt; see the notes after the results.", "structure": {"origin_choice": 2, "cell": {"a": 4.256, "c": 7.92}, "sites": [["Mo", "8e", 0, 0.25, 0.1389], ["N", "4a", 0, 0.75, 0.125]], "relaxed_in": "r²SCAN", "starting_structure": "a measured one from the Crystallography Open Database"}, "values": {"unscreened_plasma_energy_of_free_electrons_eV": 5.26, "least_unscreened_plasma_energy_over_polarisations_eV": 4.99, "polarisation_of_plasmon_and_onset": "none, as they are those of the mean ε", "lowest_plasmon_eV": 13.55, "interband_onset_eV": null, "reflectance_percent": {"450 nm": 57, "550 nm": 58, "633 nm": 53, "650 nm": 53}, "permittivity_at_633_nm": {"ε1": 9.5, "ε2": 25}, "dip_in_reflectance": {"wavelength_nm": 650, "reflectance_percent": 53}, "interband_ε2": {"0.5 eV": 116, "0.75 eV": 52, "1 eV": 28, "1.25 eV": 26, "1.5 eV": 25, "2 eV": 25, "3 eV": 29, "5 eV": 14}, "colour_CIELAB": {"L*": 80, "a*": -2, "b*": -1, "C*": 2}, "sunlight_absorbed_by_an_opaque_piece_percent": 38, "daylight_through_a_10_nm_film_percent": 14, "width_of_hyperbolic_range_eV": 0.0, "absorption_of_a_small_sphere_in_water_um2_per_um3": {"400 to 700 nm": 8.5, "700 to 1350 nm": 4.9}, "mean_interband_ε2_from_800_to_2500_nm": 42}, "ground_state": {"method": "r²SCAN", "program": "dft", "energy_above_hull_meV_per_atom": 44, "magnetic_order": "none"}, "notes_on_the_results": {"notes": ["The free electrons' plasma energy is 5.26 eV (5.4 across c and 5.0 along c). The mean ε₁ first rises through zero at 1.40 eV, but with an ε₂ of 28 that is too damped to count as a plasmon. The lowest zero that is sharp, or has little loss, is the plasmon at 13.55 eV.", "Up to 8 eV, the mean ε₂ of the transitions between bands has a local peak of 31 at 2.2 eV. It is already over 1 at 0.3 eV, the lowest energy that is looked at, so no onset is given. A clear window, in which it stays under 1 just above the plasmon, is looked for only where the plasmon lies under 5 eV.", "At 633 nm, depending on the polarisation, it reflects 51% across c and 56% along c, a contrast of 5 points.", "The absorption of a small sphere of it in water has no strong, clear peak between 0.5 and 5 eV, but rises to 38 μm² per μm³ by 5 eV. The sphere's plasmon needs ε₁ near −3.5 and a small ε₂.", "From 1.09 eV to 1.56 eV, ε₁ is negative for one polarisation and positive for another, and that is the widest of several such stretches. But to count as hyperbolic it has to be larger in size than ε₂ in both, and no such range is 0.05 eV wide. Within that stretch it comes nearest at 1.28 eV, where ε is −7.1 + 25i across c and 8.6 + 32i along c.", "The remaining notes are on the crystal's structure and ground state.", "Another structure of this formula, one built by analogy with a form of Tc₂N, in space group P6_3/mmc, lies 25 meV per atom below the crystal."]}, "run_times": {"this_property": ["r²SCAN single point with independent-particle optics (6 atoms, 800 k-points, 44 empty bands): 8.7 min on 4 vCPUs (AMD EPYC)."]}}